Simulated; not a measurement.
{"formula": "CoTi2S4", "space_group": "C2/m", "property": "surface energy and work function", "of": {"face": "(1 0 0)", "termination": "half a plane of Co, with 2 S at 1.38 Å beneath it as cut"}, "method": {"name": "r²SCAN on a slab", "program": "dft", "known_error": "In our r²SCAN tests on four faces of Fe and Ni, work functions were 0.25 to 1.0 eV too low, and Fe's mean surface energy matched measurement; other magnets' are untested."}, "notes": ["Those differ slightly, which adds to the error of any difference between the runs, and can by itself fail a check.", "The slab was started in the crystal's magnetic order, and no other was tried at the face.", "The surface stress is rough: in our test on one face of a metal, it went from 0.8 to 1.9 N/m with the mesh and the thickness.", "The moments are sizes, for each element's outermost atoms, however deep those lie. Each is within a sphere whose radius is about 0.4 of its atom's shortest bond, so a change in that bond at the face changes the value by that alone.", "The cut leaves half of one plane on each side, and a face that ends in a whole plane can have very different values.", "The cut breaks 14.9 Co–S (2.36 to 2.42 Å) and 5.0 Co–Ti (2.88 Å) bonds per nm², for the two new faces together.", "The slab is bare and stoichiometric. A learned potential (PET-OMat) chose its cut and starting positions, from which r²SCAN relaxed it. A reconstruction may have been missed, and no other thickness was tried.", "The remaining notes are on the crystal's structure and ground state.", "Without a U, r²SCAN can turn an insulating sulfide or selenide with moments into a metal, as r²SCAN did GaV₄S₈ in our tests, though most such metals had no gap in HSE06 either.", "r²SCAN can give a metal moments that are too large, or that the real one lacks, and can choose the wrong order."], "values": {"surface_energy_J_per_m2": 0.66, "work_function_eV": 3.98, "tensile_surface_stress_averaged_over_directions_N_per_m": -0.7, "outer_atoms_move_out_from_slab_middle_A": {"Co": -0.45}, "moment_within_spheres_of_topmost_atoms_μB": {"Co": 1.72}, "their_moment_within_spheres_in_the_crystal_μB": {"Co": 1.76}}, "structure": {"cell": {"a": 12.762, "b": 3.414, "c": 5.906, "beta": 117.47}, "sites": [["Co", "2a", 0, 0, 0], ["Ti", "4i", 0.254, 0, 0.2432], ["S", "4i", 0.1195, 0, 0.7908], ["S", "4i", 0.375, 0, 0.7107]], "relaxed_in": "r²SCAN", "starting_structure": "a calculated one from the Materials Project", "slab": {"atoms": 28, "thickness_A": 11.3, "surface_cell": {"a": 5.91, "b": 6.83, "gamma": 90.1}}}, "ground_state": {"method": "r²SCAN", "program": "dft", "energy_above_hull_meV_per_atom": 0, "magnetic_order": "antiferromagnetic"}, "notes_on_the_results": {"notes": ["Another cut of this face gives 0.76 J/m², as the mean of its two sides."]}, "run_times": {"this_property": ["The learned potential PET-OMat, first guess at the structure, which DFT may not use (14 atoms): 9 s on 4 vCPUs (Intel Xeon).", "The learned potential PET-OMat, screening and relaxations of candidate slabs, 3 runs (at most 96 atoms): from 60 s (1 face) to 4.9 min (16 faces) on 16 vCPUs (AMD EPYC), summing to 6.9 min.", "r²SCAN relaxation in a fixed cell, 4 runs (spin-polarised, cell with vacuum): from 45 s (28 atoms, 36 k-points, 6 steps) to 2.9 min (28 atoms, 42 k-points, 5 steps) on 16 vCPUs (AMD EPYC), summing to 7.7 min.", "r²SCAN single point, 5 runs (spin-polarised): from 47 s (28 atoms, 72 k-points, cell with vacuum) to 2.0 min (56 atoms, 48 k-points, cell with vacuum) on 16 vCPUs (AMD EPYC), summing to 6.8 min.", "r²SCAN single point, 2 runs (28 atoms, 80 k-points, spin-polarised, cell with vacuum): 5.5 to 10 min each on 16 vCPUs (AMD EPYC).", "Together these used 10 vCPU-hours.", "These runs were for 4 cuts of its faces together."]}}